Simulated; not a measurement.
{"formula": "Sc3Mg3Pt2", "space_group": "P-62m", "property": "relaxed structure and formation energy", "method": {"name": "r²SCAN", "program": "dft", "known_error": "On alloys and other crystals with few anions or none in our tests, it missed measured formation enthalpies by 0.05 eV per atom and volumes by 1.5% on average. Its competing phases and elements may have used any of our builds. Put on one zero, their energies agreed within 0.13 meV per atom in nine of ten, but about one magnetic run in fifty ended in another state."}, "notes": ["A learned potential took the relaxation's first steps, and DFT finished it. No distortion of lower symmetry was looked for, except any that an order of spins or orbitals brings, so the crystal may be unstable against one.", "The values with spin–orbit coupling rest on a further run, with no atom moved. All the others leave it out.", "The hull is built from a list of measured and predicted phases of these elements, in the same method. Most of those were relaxed by a learned potential and then loosely by DFT, which in a few left the potential's cell as it was.", "In our tests the cohesive energies of 22 transition metals missed by 0.4 eV per atom on average, and a compound carries its elements' errors in proportion.", "The states at the Fermi level are averaged over about 0.1 eV.", "The formation energy is relative to hcp Sc (ferromagnetic in r²SCAN, unlike the real metal; the moments lower that metal by about 40 meV per Sc atom), hcp Mg and fcc Pt.", "Our list of phases has no other structure of this formula, so none was compared."], "values": {"formation_energy_eV_per_atom": -0.725, "energy_above_hull_meV_per_atom": 25, "cohesive_energy_eV_per_atom": 4.3, "band_gap_eV": 0.0, "states_at_fermi_level_per_eV_per_atom": 0.64, "unenhanced_sommerfeld_coefficient_mJ_per_K2_per_mol_of_atoms": 1.51, "density_g_per_cm3": 6.08, "volume_Å3_per_atom": 20.42, "magnetic_order": "none", "formation_energy_with_spin_orbit_eV_per_atom": -0.715, "band_gap_with_spin_orbit_eV": 0.0, "states_at_fermi_level_with_spin_orbit_per_eV_per_atom": 0.65, "dimensions_of_bonding": 3, "is_polar": false, "nearest_neighbours_Å": {"Sc–Pt": 2.79, "Mg–Pt": 2.95}, "neighbours": {"Sc": "4 Pt at 2.79 Å, 6 Mg (2 at 3.04 and 4 at 3.25 Å) and 2 Sc at 3.36 Å", "Mg": "2 Pt at 2.95 Å, 4 Mg (2 at 3.02 and 2 at 3.36 Å) and 6 Sc (2 at 3.04 and 4 at 3.25 Å)", "Pt": "6 Sc at 2.79 Å and 3 Mg at 2.95 Å"}, "shortest_distances_of_other_pairs_Å": {"Pt–Pt": 3.36}, "lowest_mixture_of_other_formulas": [{"formula": "Sc2Pt", "space_group": "Pnma", "share_of_atoms": 0.375, "formation_energy_eV_per_atom": -1.047, "structure_is_from": "the Materials Project"}, {"formula": "ScMgPt", "space_group": "Pnma", "share_of_atoms": 0.375, "formation_energy_eV_per_atom": -0.952, "structure_is_from": "our own calculations"}, {"formula": "Mg", "share_of_atoms": 0.25}], "energy_above_that_mixture_meV_per_atom": 25}, "structure": {"cell": {"a": 7.488, "c": 3.365}, "sites": [["Sc", "3f", 0.4287, 0, 0], ["Mg", "3g", 0.7675, 0, 0.5], ["Pt", "2d", "1/3", "2/3", 0.5]], "relaxed_in": "r²SCAN", "before_relaxation": {"source": "a calculated one, made by putting other elements into a structure from the Materials Project or the Crystallography Open Database and relaxing it with the learned potential PET-OMat", "space_group": "P-62m", "cell": {"a": 7.445, "c": 3.436}, "sites": [["Sc", "3f", 0.4273, 0, 0], ["Mg", "3g", 0.7666, 0, 0.5], ["Pt", "2d", "1/3", "2/3", 0.5]]}}, "notes_on_the_results": {"notes": ["No lower state came from starting with parallel or opposed spins."]}, "run_times": {"relaxation_and_ground_state": ["The learned potential PET-MAD, first guess at the structure, which DFT may not use (8 atoms): 12 s on 4 vCPUs (AMD EPYC).", "r²SCAN single point, 10 runs (8 atoms): from 7 s (300 k-points, light settings) to 46 s (275 k-points, spin-polarised, light settings) on 4 vCPUs, summing to 3.6 min.", "r²SCAN single point, 4 runs (16 atoms, spin-polarised, light settings): from 13 s (150 k-points) to 38 s (198 k-points) on 16 vCPUs (AMD EPYC), summing to 1.9 min.", "r²SCAN relaxation, 2 runs (8 atoms, 5 steps): 19 s (275 k-points) and 55 s (735 k-points) on 4 vCPUs (Intel Xeon).", "r²SCAN single point with band energies (8 atoms, 324 k-points, bands at 144 k-points): 54 s on 4 vCPUs (Intel Xeon Platinum 8259CL).", "r²SCAN single point with density of states (8 atoms, 144 k-points, 1,152-point k-mesh for the density of states): 17 s on 4 vCPUs (Intel Xeon Platinum 8488C).", "r²SCAN+SOC single point with density of states (8 atoms, 144 k-points, 1,152-point k-mesh for the density of states): 24 s on 16 vCPUs (AMD EPYC).", "Together these used 62 vCPU-minutes."]}}